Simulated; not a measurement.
{"formula": "Na4(SeO4)2·3H2O", "space_group": "Fdd2", "property": "band gap under pressure", "method": {"name": "r²SCAN, from cells of slightly less and more volume with the shape and atoms relaxed, at 0 K", "program": "dft", "known_error": "In our tests of r²SCAN on nine mostly stiff crystals without moments, the gap's dE/d ln V was on average 1.0 eV from the measured one and its dE/dP 7 meV per GPa, though a soft crystal's error per GPa can be many times that."}, "notes": ["The remaining notes are on the crystal's structure and ground state.", "The gap in r²SCAN is typically 20 to 30% too narrow, by our tests."], "structure": {"cell": {"a": 8.61, "b": 35.125, "c": 6.745}, "sites": [["Na", "16b", 0.043, 0.2465, 0], ["Na", "16b", 0.0936, 0.3451, 0.8045], ["H", "16b", 0.0242, 0.0213, 0.4328], ["H", "16b", 0.0607, 0.1648, 0.7311], ["H", "16b", 0.0717, 0.1352, 0.8985], ["Se", "16b", 0.0109, 0.0619, 0.0634], ["O", "8a", 0, 0, 0.5228], ["O", "16b", 0.061, 0.3948, 0.5605], ["O", "16b", 0.1044, 0.0537, 0.2734], ["O", "16b", 0.1156, 0.2181, 0.2917], ["O", "16b", 0.1172, 0.3972, 0.0436], ["O", "16b", 0.1127, 0.3067, 0.1309]], "relaxed_in": "r²SCAN", "starting_structure": "a measured one from the Crystallography Open Database"}, "values": {"gap_slope_with_pressure_meV_per_GPa": 51.3, "gap_slope_with_log_volume_eV": -1.7, "least_direct_gap_slope_with_log_volume_eV": -1.68, "hydrostatic_bulk_modulus_GPa": 33.2}, "ground_state": {"method": "r²SCAN", "program": "dft", "energy_above_hull_meV_per_atom": 0, "band_gap_eV": 4.66, "magnetic_order": "none"}, "notes_on_the_results": {"notes": ["With 2% less and more volume (steps of 0.02 in ln V), and the shape and atoms relaxed, the pressure changes by +0.71 and −0.62 GPa, which is a bulk modulus of 33.2 GPa. Each 1% of volume changes a by 0.17%, b by 0.44% and c by 0.39%.", "The r²SCAN gap changes by +36 meV when squeezed and by −32 meV when stretched, so dE/d ln V is −1.70 eV and dE/dP is 51.3 meV per GPa.", "The least direct gap changes by +35 meV when squeezed and by −32 meV when stretched, so its dE/d ln V is −1.68 eV and its dE/dP is 50.5 meV per GPa."]}, "run_times": {"this_property": ["r²SCAN relaxation in a fixed cell, 8 runs (46 atoms, 96 k-points): from 29 s (1 step) to 81 s (5 steps) on 16 vCPUs, summing to 7.4 min.", "r²SCAN single point with band energies, 3 runs (46 atoms, 25 k-points, bands at 30 k-points): 18 to 65 s each on 16 vCPUs, summing to 1.7 min.", "Together these used 2.4 vCPU-hours."]}}